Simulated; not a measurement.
{"series": "on several surfaces: a surface X displaces CO from Mo(CO)₆", "what_changes": "the surface", "about": "These values are gathered from the members' own records, and the series may have further members that aren't given here. A pair of members is compared in the methods that have both. The methods disagree on it if two put it in opposite orders, each by more than any stated margin, and it's otherwise too close to tell if one is within that margin. Signs are counted likewise. A percentage is null where the mean size is within the margin. Agreement between methods doesn't show that they're right.", "quantities": [{"quantity": "the barrier from the lowest earlier minimum on the surface to the saddle, in eV", "methods_and_checks": ["Plane-wave PAW DFT on slabs in the DFT code, with no zero-point terms. A learned potential proposed the structures, r²SCAN+rVV10 converged them, and any other method is a single point on those. This sort of step hasn't been checked against measurements. Where 17 of our saddles' energies from the gas were set against experiments, mostly for small molecules on silicon and metals, r²SCAN+rVV10 was off by 0.38 eV on average (70% of their mean size), and too low in 16. On the same structures the error was 0.30 eV (55%) in rev-vdW-DF2, 0.28 eV (51%) in RPBE. RPBE has no dispersion term, so can put a state that dispersion binds, as it does a large adsorbed molecule, far too high. The methods' agreement is therefore also counted without it."], "members": [{"member": "hydroxylated monoclinic HfO₂(-111), with 2.3 terminal OH and 2.3 bridging OH per nm²", "note": "Its own record lists a doubt. It counts from the gas bound at another site. ", "r²SCAN+rVV10": 1.16, "HSE06-D3(BJ)": 1.18, "rev-vdW-DF2": 1.17, "RPBE": 1.41, "ωB97M-V": 1.24}, {"member": "α-cristobalite SiO₂(101) with 4.9 single silanols per nm²", "r²SCAN+rVV10": 1.32, "HSE06-D3(BJ)": 1.34, "rev-vdW-DF2": 1.33, "RPBE": 1.49, "ωB97M-V": 1.32}, {"member": "β-Si₃N₄(0001) with 6.0 NH₂ and 6.0 NH per nm²", "r²SCAN+rVV10": 1.37, "HSE06-D3(BJ)": 1.37, "rev-vdW-DF2": 1.4, "RPBE": 1.73, "ωB97M-V": 1.36}], "agreement": {"margin": 0.03, "all methods but RPBE": {"on_each_member's_sign": {"agree": 3, "disagree": 0}, "on_each_pair's_order": {"agree": 2, "disagree": 0, "too_close_to_tell": 1}}, "all methods": {"on_each_member's_sign": {"agree": 3, "disagree": 0}, "on_each_pair's_order": {"agree": 2, "disagree": 0, "too_close_to_tell": 1}}, "HSE06-D3(BJ) against r²SCAN+rVV10": {"on_each_member's_sign": {"agree": 3, "disagree": 0}, "on_each_pair's_order": {"agree": 2, "disagree": 0, "too_close_to_tell": 1}, "mean_difference": 0.0133, "mean_absolute_difference_as_percent_of_the_mean_size": 1.0, "mean_absolute_difference_in_changes_between_members_as_percent_of_their_mean_size": 9.5}, "rev-vdW-DF2 against r²SCAN+rVV10": {"on_each_member's_sign": {"agree": 3, "disagree": 0}, "on_each_pair's_order": {"agree": 3, "disagree": 0}, "mean_difference": 0.0167, "mean_absolute_difference_as_percent_of_the_mean_size": 1.3, "mean_absolute_difference_in_changes_between_members_as_percent_of_their_mean_size": 9.5}, "ωB97M-V against r²SCAN+rVV10": {"on_each_member's_sign": {"agree": 3, "disagree": 0}, "on_each_pair's_order": {"agree": 3, "disagree": 0}, "mean_difference": 0.0233, "mean_absolute_difference_as_percent_of_the_mean_size": 2.3, "mean_absolute_difference_in_changes_between_members_as_percent_of_their_mean_size": 42.9}, "RPBE against r²SCAN+rVV10": {"on_each_member's_sign": {"agree": 3, "disagree": 0}, "on_each_pair's_order": {"agree": 3, "disagree": 0}, "mean_difference": 0.26, "mean_absolute_difference_as_percent_of_the_mean_size": 20.3, "mean_absolute_difference_in_changes_between_members_as_percent_of_their_mean_size": 90.5}}}, {"quantity": "the largest rise on the whole way from the reactants to the products, any desorption included, in eV", "methods_and_checks": ["Plane-wave PAW DFT on slabs in the DFT code, with no zero-point terms. A learned potential proposed the structures, r²SCAN+rVV10 converged them, and any other method is a single point on those. This sort of step hasn't been checked against measurements. Where 17 of our saddles' energies from the gas were set against experiments, mostly for small molecules on silicon and metals, r²SCAN+rVV10 was off by 0.38 eV on average (70% of their mean size), and too low in 16. On the same structures the error was 0.30 eV (55%) in rev-vdW-DF2, 0.28 eV (51%) in RPBE. RPBE has no dispersion term, so can put a state that dispersion binds, as it does a large adsorbed molecule, far too high. The methods' agreement is therefore also counted without it."], "members": [{"member": "hydroxylated monoclinic HfO₂(-111), with 2.3 terminal OH and 2.3 bridging OH per nm²", "note": "Its own record lists a doubt. It counts from the gas bound at another site. ", "r²SCAN+rVV10": 1.16, "HSE06-D3(BJ)": 1.18, "rev-vdW-DF2": 1.17, "RPBE": 1.9, "ωB97M-V": 1.24}, {"member": "α-cristobalite SiO₂(101) with 4.9 single silanols per nm²", "r²SCAN+rVV10": 1.32, "HSE06-D3(BJ)": 1.34, "rev-vdW-DF2": 1.33, "RPBE": 1.8, "ωB97M-V": 1.32}, {"member": "β-Si₃N₄(0001) with 6.0 NH₂ and 6.0 NH per nm²", "r²SCAN+rVV10": 1.37, "HSE06-D3(BJ)": 1.37, "rev-vdW-DF2": 1.4, "RPBE": 1.98, "ωB97M-V": 1.36}], "agreement": {"margin": 0.03, "all methods but RPBE": {"on_each_member's_sign": {"agree": 3, "disagree": 0}, "on_each_pair's_order": {"agree": 2, "disagree": 0, "too_close_to_tell": 1}}, "all methods": {"on_each_member's_sign": {"agree": 3, "disagree": 0}, "on_each_pair's_order": {"agree": 1, "disagree": 1, "too_close_to_tell": 1}}, "HSE06-D3(BJ) against r²SCAN+rVV10": {"on_each_member's_sign": {"agree": 3, "disagree": 0}, "on_each_pair's_order": {"agree": 2, "disagree": 0, "too_close_to_tell": 1}, "mean_difference": 0.0133, "mean_absolute_difference_as_percent_of_the_mean_size": 1.0, "mean_absolute_difference_in_changes_between_members_as_percent_of_their_mean_size": 9.5}, "rev-vdW-DF2 against r²SCAN+rVV10": {"on_each_member's_sign": {"agree": 3, "disagree": 0}, "on_each_pair's_order": {"agree": 3, "disagree": 0}, "mean_difference": 0.0167, "mean_absolute_difference_as_percent_of_the_mean_size": 1.3, "mean_absolute_difference_in_changes_between_members_as_percent_of_their_mean_size": 9.5}, "ωB97M-V against r²SCAN+rVV10": {"on_each_member's_sign": {"agree": 3, "disagree": 0}, "on_each_pair's_order": {"agree": 3, "disagree": 0}, "mean_difference": 0.0233, "mean_absolute_difference_as_percent_of_the_mean_size": 2.3, "mean_absolute_difference_in_changes_between_members_as_percent_of_their_mean_size": 42.9}, "RPBE against r²SCAN+rVV10": {"on_each_member's_sign": {"agree": 3, "disagree": 0}, "on_each_pair's_order": {"agree": 2, "disagree": 1}, "mean_difference": 0.61, "mean_absolute_difference_as_percent_of_the_mean_size": 47.5, "mean_absolute_difference_in_changes_between_members_as_percent_of_their_mean_size": 123.8}}}, {"quantity": "the saddle's energy from the gas, in eV", "methods_and_checks": ["Plane-wave PAW DFT on slabs in the DFT code, with no zero-point terms. A learned potential proposed the structures, r²SCAN+rVV10 converged them, and any other method is a single point on those. This sort of step hasn't been checked against measurements. Where 17 of our saddles' energies from the gas were set against experiments, mostly for small molecules on silicon and metals, r²SCAN+rVV10 was off by 0.38 eV on average (70% of their mean size), and too low in 16. On the same structures the error was 0.30 eV (55%) in rev-vdW-DF2, 0.28 eV (51%) in RPBE. RPBE has no dispersion term, so can put a state that dispersion binds, as it does a large adsorbed molecule, far too high. The methods' agreement is therefore also counted without it."], "members": [{"member": "hydroxylated monoclinic HfO₂(-111), with 2.3 terminal OH and 2.3 bridging OH per nm²", "note": "Its own record lists a doubt. ", "r²SCAN+rVV10": 0.23, "HSE06-D3(BJ)": 0.2, "rev-vdW-DF2": 0.53, "RPBE": 1.9, "ωB97M-V": 0.28}, {"member": "α-cristobalite SiO₂(101) with 4.9 single silanols per nm²", "r²SCAN+rVV10": 0.76, "HSE06-D3(BJ)": 0.73, "rev-vdW-DF2": 0.9, "RPBE": 1.8, "ωB97M-V": 0.75}, {"member": "β-Si₃N₄(0001) with 6.0 NH₂ and 6.0 NH per nm²", "r²SCAN+rVV10": 0.94, "HSE06-D3(BJ)": 0.88, "rev-vdW-DF2": 1.08, "RPBE": 1.98, "ωB97M-V": 0.91}], "agreement": {"margin": 0.03, "all methods but RPBE": {"on_each_member's_sign": {"agree": 3, "disagree": 0}, "on_each_pair's_order": {"agree": 3, "disagree": 0}}, "all methods": {"on_each_member's_sign": {"agree": 3, "disagree": 0}, "on_each_pair's_order": {"agree": 2, "disagree": 1}}, "HSE06-D3(BJ) against r²SCAN+rVV10": {"on_each_member's_sign": {"agree": 3, "disagree": 0}, "on_each_pair's_order": {"agree": 3, "disagree": 0}, "mean_difference": -0.04, "mean_absolute_difference_as_percent_of_the_mean_size": 6.2, "mean_absolute_difference_in_changes_between_members_as_percent_of_their_mean_size": 4.2}, "rev-vdW-DF2 against r²SCAN+rVV10": {"on_each_member's_sign": {"agree": 3, "disagree": 0}, "on_each_pair's_order": {"agree": 3, "disagree": 0}, "mean_difference": 0.193, "mean_absolute_difference_as_percent_of_the_mean_size": 30.1, "mean_absolute_difference_in_changes_between_members_as_percent_of_their_mean_size": 22.5}, "ωB97M-V against r²SCAN+rVV10": {"on_each_member's_sign": {"agree": 3, "disagree": 0}, "on_each_pair's_order": {"agree": 3, "disagree": 0}, "mean_difference": 0.00333, "mean_absolute_difference_as_percent_of_the_mean_size": 4.7, "mean_absolute_difference_in_changes_between_members_as_percent_of_their_mean_size": 11.3}, "RPBE against r²SCAN+rVV10": {"on_each_member's_sign": {"agree": 3, "disagree": 0}, "on_each_pair's_order": {"agree": 2, "disagree": 1}, "mean_difference": 1.25, "mean_absolute_difference_as_percent_of_the_mean_size": 194.3, "mean_absolute_difference_in_changes_between_members_as_percent_of_their_mean_size": 88.7}}}, {"quantity": "the adsorption energy, in eV", "methods_and_checks": ["Plane-wave PAW DFT on slabs in the DFT code, with no zero-point terms. A learned potential proposed the structures, r²SCAN+rVV10 converged them, and any other method is a single point on those. This sort of step hasn't been checked against measurements. Where 17 of our saddles' energies from the gas were set against experiments, mostly for small molecules on silicon and metals, r²SCAN+rVV10 was off by 0.38 eV on average (70% of their mean size), and too low in 16. On the same structures the error was 0.30 eV (55%) in rev-vdW-DF2, 0.28 eV (51%) in RPBE. RPBE has no dispersion term, so can put a state that dispersion binds, as it does a large adsorbed molecule, far too high. The methods' agreement is therefore also counted without it."], "members": [{"member": "hydroxylated monoclinic HfO₂(-111), with 2.3 terminal OH and 2.3 bridging OH per nm²", "note": "Its own record lists a doubt. ", "r²SCAN+rVV10": -0.94, "HSE06-D3(BJ)": -0.98, "rev-vdW-DF2": -0.64, "RPBE": 0.49, "ωB97M-V": -0.95}, {"member": "α-cristobalite SiO₂(101) with 4.9 single silanols per nm²", "r²SCAN+rVV10": -0.55, "HSE06-D3(BJ)": -0.61, "rev-vdW-DF2": -0.43, "RPBE": 0.31, "ωB97M-V": -0.57}, {"member": "β-Si₃N₄(0001) with 6.0 NH₂ and 6.0 NH per nm²", "r²SCAN+rVV10": -0.42, "HSE06-D3(BJ)": -0.48, "rev-vdW-DF2": -0.33, "RPBE": 0.25, "ωB97M-V": -0.44}], "agreement": {"margin": 0.03, "all methods but RPBE": {"on_each_member's_sign": {"agree": 3, "disagree": 0}, "on_each_pair's_order": {"agree": 3, "disagree": 0}}, "all methods": {"on_each_member's_sign": {"agree": 0, "disagree": 3}, "on_each_pair's_order": {"agree": 0, "disagree": 3}}, "HSE06-D3(BJ) against r²SCAN+rVV10": {"on_each_member's_sign": {"agree": 3, "disagree": 0}, "on_each_pair's_order": {"agree": 3, "disagree": 0}, "mean_difference": -0.0533, "mean_absolute_difference_as_percent_of_the_mean_size": 8.4, "mean_absolute_difference_in_changes_between_members_as_percent_of_their_mean_size": 3.8}, "rev-vdW-DF2 against r²SCAN+rVV10": {"on_each_member's_sign": {"agree": 3, "disagree": 0}, "on_each_pair's_order": {"agree": 3, "disagree": 0}, "mean_difference": 0.17, "mean_absolute_difference_as_percent_of_the_mean_size": 26.7, "mean_absolute_difference_in_changes_between_members_as_percent_of_their_mean_size": 40.4}, "ωB97M-V against r²SCAN+rVV10": {"on_each_member's_sign": {"agree": 3, "disagree": 0}, "on_each_pair's_order": {"agree": 3, "disagree": 0}, "mean_difference": -0.0167, "mean_absolute_difference_as_percent_of_the_mean_size": 2.6, "mean_absolute_difference_in_changes_between_members_as_percent_of_their_mean_size": 1.9}, "RPBE against r²SCAN+rVV10": {"on_each_member's_sign": {"agree": 0, "disagree": 3}, "on_each_pair's_order": {"agree": 0, "disagree": 3}, "mean_difference": 0.987, "mean_absolute_difference_as_percent_of_the_mean_size": 155.0, "mean_absolute_difference_in_changes_between_members_as_percent_of_their_mean_size": 146.2}}}, {"quantity": "the reaction energy, in eV", "methods_and_checks": ["Plane-wave PAW DFT on slabs in the DFT code, with no zero-point terms. A learned potential proposed the structures, r²SCAN+rVV10 converged them, and any other method is a single point on those. This sort of step hasn't been checked against measurements. Where 17 of our saddles' energies from the gas were set against experiments, mostly for small molecules on silicon and metals, r²SCAN+rVV10 was off by 0.38 eV on average (70% of their mean size), and too low in 16. On the same structures the error was 0.30 eV (55%) in rev-vdW-DF2, 0.28 eV (51%) in RPBE. RPBE has no dispersion term, so can put a state that dispersion binds, as it does a large adsorbed molecule, far too high. The methods' agreement is therefore also counted without it."], "members": [{"member": "hydroxylated monoclinic HfO₂(-111), with 2.3 terminal OH and 2.3 bridging OH per nm²", "note": "Its own record lists a doubt. ", "r²SCAN+rVV10": -0.13, "HSE06-D3(BJ)": -0.19, "rev-vdW-DF2": 0.22, "RPBE": 1.57, "ωB97M-V": -0.25}, {"member": "α-cristobalite SiO₂(101) with 4.9 single silanols per nm²", "r²SCAN+rVV10": 0.44, "HSE06-D3(BJ)": 0.34, "rev-vdW-DF2": 0.55, "RPBE": 1.17, "ωB97M-V": 0.31}, {"member": "β-Si₃N₄(0001) with 6.0 NH₂ and 6.0 NH per nm²", "r²SCAN+rVV10": 0.08, "HSE06-D3(BJ)": -0.08, "rev-vdW-DF2": 0.19, "RPBE": 0.96, "ωB97M-V": 0.0}], "agreement": {"margin": 0.03, "all methods but RPBE": {"on_each_member's_sign": {"agree": 1, "disagree": 2}, "on_each_pair's_order": {"agree": 2, "disagree": 0, "too_close_to_tell": 1}}, "all methods": {"on_each_member's_sign": {"agree": 1, "disagree": 2}, "on_each_pair's_order": {"agree": 1, "disagree": 2}}, "HSE06-D3(BJ) against r²SCAN+rVV10": {"on_each_member's_sign": {"agree": 2, "disagree": 1}, "on_each_pair's_order": {"agree": 3, "disagree": 0}, "mean_difference": -0.107, "mean_absolute_difference_as_percent_of_the_mean_size": 49.2, "mean_absolute_difference_in_changes_between_members_as_percent_of_their_mean_size": 17.5}, "rev-vdW-DF2 against r²SCAN+rVV10": {"on_each_member's_sign": {"agree": 2, "disagree": 1}, "on_each_pair's_order": {"agree": 2, "disagree": 0, "too_close_to_tell": 1}, "mean_difference": 0.19, "mean_absolute_difference_as_percent_of_the_mean_size": 87.7, "mean_absolute_difference_in_changes_between_members_as_percent_of_their_mean_size": 42.1}, "ωB97M-V against r²SCAN+rVV10": {"on_each_member's_sign": {"agree": 2, "disagree": 0, "too_close_to_tell": 1}, "on_each_pair's_order": {"agree": 3, "disagree": 0}, "mean_difference": -0.11, "mean_absolute_difference_as_percent_of_the_mean_size": 50.8, "mean_absolute_difference_in_changes_between_members_as_percent_of_their_mean_size": 8.8}, "RPBE against r²SCAN+rVV10": {"on_each_member's_sign": {"agree": 2, "disagree": 1}, "on_each_pair's_order": {"agree": 1, "disagree": 2}, "mean_difference": 1.1, "mean_absolute_difference_as_percent_of_the_mean_size": 509.2, "mean_absolute_difference_in_changes_between_members_as_percent_of_their_mean_size": 170.2}}}]}